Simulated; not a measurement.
{"formula": "MnC4H4O4·4H2O", "space_group": "P-1", "property": "magnetocrystalline anisotropy and orbital moments", "method": {"name": "r²SCAN with spin–orbit coupling, in the projected form, by second variation", "program": "dft", "known_error": "On insulators with first-row d³ or high-spin d⁵ ions in our tests, it missed the measured anisotropy by up to 0.35 meV per magnetic atom. On eight of those in the DFT code, second variation missed by up to 0.13 meV, which was half of that crystal's measured value, and gave the wrong sign for one with a tiny anisotropy. r²SCAN has no unique form for spins that can tilt. On 60 random magnets with small cells, in the DFT code but with older PAW data and coarser k-meshes, the spin–orbit part in its multicollinear form, which we trust less, differed from the projected form's by a median of 21%, and had the other sign for 6. In the projected form, second variation came within 10% of self-consistent runs for 56 of the 58 of those that had both."}, "notes": ["These values belong to the calculated collinear order, which may well not be the real one, and another order would have others.", "The anisotropy is for 0 K, and includes the dipolar energy.", "The remaining notes are on the crystal's structure and ground state.", "In our tests on oxides of divalent Mn or Ni, the gap in r²SCAN with a U was mostly too narrow, by up to 1.8 eV.", "r²SCAN+U+rVV10 can choose the wrong magnetic order, or give one to a crystal that really has none."], "caution": "Some of these results are doubtful; see the notes after them.", "structure": {"cell": {"a": 5.212, "b": 5.298, "c": 7.781, "alpha": 84.19, "beta": 76.22, "gamma": 78.66}, "sites": [["Mn", "1a", 0, 0, 0], ["H", "2i", 0.1312, 0.3205, 0.3484], ["H", "2i", 0.1525, 0.4389, 0.6504], ["H", "2i", 0.2019, 0.4496, 0.058], ["H", "2i", 0.2725, 0.8396, 0.6414], ["H", "2i", 0.4299, 0.259, 0.9465], ["H", "2i", 0.442, 0.9974, 0.7102], ["C", "2i", 0.0309, 0.5083, 0.4002], ["C", "2i", 0.2109, 0.6978, 0.3154], ["O", "2i", 0.2351, 0.2872, -0.0006], ["O", "2i", 0.2515, 0.7276, 0.1452], ["O", "2i", 0.3006, 0.8919, 0.7518], ["O", "2i", 0.3162, 0.8138, 0.4039]], "relaxed_in": "r²SCAN+U+rVV10 (U = 1.7 eV on Mn)", "starting_structure": "a measured one from the Crystallography Open Database"}, "values": {"anisotropy_constant_MJ_per_m3": 0.0088, "anisotropy_energy_meV_per_magnetic_atom": 0.011, "easy_axis": "[1 0.90 −0.03]", "hard_axis": "[0.30 −0.69 1]", "direction_is_clear_of_the_known_error": false, "spin_magnetisation_T": 0.29}, "ground_state": {"method": "r²SCAN+U+rVV10", "program": "dft", "energy_above_hull_meV_per_atom": 51, "magnetic_order": "ferromagnetic", "kind_of_order_is_decided_in_this_method": false}, "notes_on_the_results": {"notes": ["Spin–orbit coupling is added to the collinear state by second variation. In r²SCAN the spin moments within atomic spheres are Mn 4.24 μB. This calculation leaves out the U, so its moments and gap differ from the ground state's. Without spin–orbit coupling, and on a rough k-mesh, the gap is about 3.6 eV.", "The easiest direction comes out as [1 0.90 −0.03]. Spins along [1 −0.88 −0.43] cost 0.0112 meV per magnetic atom more, and along [0.30 −0.69 1], the hardest, 0.0447. The barrier between the first two is K = 0.0088 MJ/m³. K is less than semilocal functionals usually miss by in an insulator, so which direction is easier isn't settled.", "In meV per magnetic atom, the energy along [1 −0.88 −0.43] less that along [1 0.90 −0.03] is made of +0.0011 from spin–orbit coupling in second variation and +0.0101 from the dipolar fields between the atoms (without a sample's shape). Half the change in each element's spin–orbit energy is Mn +0.0068, H +0.0000, C −0.0007, O −0.0044. That splits what two elements cause together equally between them, and would add up to the first part if second order were exact.", "Orbital moments projected on orthogonalised (Löwdin) atomic orbitals are all under 0.002 μB.", "The anisotropy field 2|K|/M would be 0.078 T and the hardness 0.37, but no field, magnetic hardness or energy product is given as a value, since K's sign isn't settled.", "The elements' parts nearly cancel, so second variation may be far off a self-consistent result.", "The dipolar part is summed over the spin density of the run without spin–orbit coupling. It leaves out each atom's field on itself, taking an atom to be all the points that lie nearest to it. With touching spheres as the atoms, it would be +0.0040 meV per magnetic atom, in place of +0.0101.", "In its projected form, r²SCAN sees the spin density only along the direction that is being tested, so a tilt of the spins away from that direction has no exchange field.", "The finest k-mesh has 480 points, with a smearing of 0.05 eV. The directions are compared by their free energies at that smearing. The PAW data and the cutoff, of 594 eV, are the defaults of the DFT code.", "The remaining notes are on the crystal's structure and ground state.", "Its volume ends 5% smaller than in the measured structure from which it began. The calculation leaves out thermal and zero-point expansion.", "The magnetic order is undecided, since the lowest states are too close to rank with confidence."]}, "run_times": {"this_property": ["r²SCAN single point (25 atoms, 60 k-points, spin-polarised): 38 s on 4 vCPUs (Intel Xeon).", "NumPy and SciPy, dipolar sum over the spin density: 27 s on 4 vCPUs (Intel Xeon).", "r²SCAN single point with force-theorem magnetic anisotropy, continued from the converged state (25 atoms, 60 k-points, 480-point k-mesh for the non-self-consistent bands, spin-polarised): 4.2 min on 4 vCPUs (Intel Xeon).", "Together these used 21 vCPU-minutes."]}}